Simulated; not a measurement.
{"material": "amorphous SiO₂/largely crystalline HfO₂ with an oxide layer of 50% Ce and 50% Sc", "family": "dipole layers between amorphous silica and largely crystalline hafnia", "design": {"dopant": "Sc", "codopant": "Ce", "share": 50}, "added_cations_1e14_per_cm2": {"Ce": 3.63, "Sc": 3.63}, "method": "Learned potentials made this structure. NEP89 quenched the two films, and PET-MAD relaxed them, and then, with every mass set to 25 u, melted the middle of the stack at 5000 K, held it at 3200 K for 4.5 ps, cooled it to 1400 K in 9 ps and then to 100 K, and relaxed it. r²SCAN at 500 eV (PAW, Γ point, dipole correction) then relaxed it for up to 12 steps, towards 0.12 eV/Å. Atoms tagged 0 stayed where the potentials put them, and those tagged 2 moved as one body. The undoped stacks' and crystalline oxides' values were calculated beforehand in the DFT code, with the same PAW files. A threshold shift is the vacuum step of a blank, which is the same stack with a layer of HfO₂, less this stack's.", "check_against_measurements": "This method missed its check: for six elements, differences between mean shifts were 0.32 V off, where 0.25 was allowed and predicting no change gives 0.44. That supports a large change's direction, and not its size. The other quantities are unchecked. No measured shift was compared for Ce. Measured with Sc alone, in other stacks: −0.05 V for a whole film of its oxide, with fixed charge taken out (Adachi et al., ECS Transactions 11(4), 157, 2007).", "limits": "There is no silicon channel, gate metal or fixed charge, and the layer was put at the interface by hand. The potentials have no explicit long-range electrostatics. PET-MAD's energies favour large dipoles more than r²SCAN's do, so it probably exaggerates differences between layers. The slab's free faces can set its gap. The melt's height is fixed by an assumed volume for each oxide, which the added thickness mostly repeats.", "note": "This is one small glass. Its step scatters from glass to glass by 0.6 to 1.2 V, depending on the layer, so only the mean of many is a prediction. A state's shares are as the DFT code divides it among the atoms, and another division would give other shares.", "zero_of_the_shifts": "The blank only adds HfO₂ to HfO₂, which should shift nothing, yet its vacuum step lies 0.26 ± 0.05 V from that of the stack with no layer, for an unknown cause. So the zero of these shifts is unsure by about that much, and those from the blank were mostly more negative than the measured ones.", "threshold_shift_of_all_cells_V": {"mean": -0.417, "standard_error": 0.062, "cells": 126, "mean_from_the_stack_with_no_layer": -0.152}, "r2SCAN": {"vacuum_step_hafnia_less_silica_eV": -1.346, "slab_gap_eV": 1.873, "highest_filled_state_shares": {"Si": 0.0, "O": 0.95, "Hf": 0.04, "Sc": 0.0, "Ce": 0.01}, "lowest_empty_state_shares": {"Si": 0.0, "O": 0.03, "Hf": 0.0, "Sc": 0.0, "Ce": 0.97}, "threshold_shift_V": -0.676, "largest_force_left_eV_per_angstrom": 0.062, "dopants": {"Ce": {"effective_coordination_number": 4.56, "oxygen_bond_angstrom": 2.207, "share_of_its_oxygens_on_Si": 0.44, "share_of_its_oxygens_on_Hf": 0.5}, "Sc": {"effective_coordination_number": 4.73, "oxygen_bond_angstrom": 2.074, "share_of_its_oxygens_on_Si": 0.72, "share_of_its_oxygens_on_Hf": 0.22}}, "Si_O_Si_bridges": 39, "oxygens_on_one_Si": 18, "O_O_bonds": 0}, "structure_from_the_learned_potentials": {"cell_angstrom": [10.5, 10.5, 29.0], "elements": "Si O Si O Si O Si Si O O O Si O Si O O O Si O O O O Si O Si O O O O Si O O O O O O Si Si Si Si Si O O O O O Si O O O O O O O O O Si O O O Si Si O O O Si O Si O O Si Si O O Hf Hf O O Hf O Hf O O O O Hf Hf O Hf O Hf O O Hf O O O O O Hf O Hf O O O O Hf O O O O Hf O O Hf O O Hf Hf O O Hf O Hf Hf O Hf O O O Hf O O O Hf O O O O O O Hf Hf O Sc O O Ce O O Sc O O O O Ce Ce Sc O O O O O Sc O Ce", "tags": "0101000011111101111111011001100100101110100001111000001000010100110100101212211221211221122211122111212111112212111122111222121212212212221212221111111111111111111111", "positions_angstrom": [[3.743, 9.258, 7.239], [6.251, 2.534, 10.845], [0.996, 9.025, 6.398], [6.975, 4.066, 14.969], [5.669, 6.847, 7.405], [3.729, 0.395, 7.453], [1.188, 6.043, 6.078], [9.689, 3.949, 5.847], [7.857, 9.874, 15.264], [1.981, 0.332, 12.875], [4.295, 4.242, 10.577], [8.75, 1.233, 9.301], [1.214, 7.237, 10.034], [3.897, 4.48, 12.146], [6.398, 7.084, 8.83], [1.734, 8.163, 12.725], [4.733, 0.642, 11.647], [8.043, 7.151, 12.35], [0.22, 4.571, 9.902], [9.164, 2.466, 10.301], [0.094, 3.951, 12.255], [5.509, 5.997, 15.569], [3.985, 4.706, 6.2], [8.743, 10.366, 10.159], [5.492, 4.63, 14.631], [5.349, 4.508, 5.274], [6.988, 3.467, 7.108], [6.649, 4.561, 9.344], [1.306, 2.217, 10.555], [10.188, 5.199, 8.513], [9.614, 4.097, 7.474], [10.073, 9.87, 12.343], [8.946, 6.193, 8.797], [3.477, 3.138, 6.438], [3.221, 3.082, 12.666], [4.702, 2.614, 8.52], [6.059, 1.444, 12.047], [9.078, 9.711, 16.323], [5.493, 3.476, 9.749], [4.295, 1.884, 7.135], [0.062, 3.157, 10.834], [2.595, 9.152, 6.09], [4.532, 5.652, 7.45], [8.241, 4.316, 5.142], [0.747, 9.041, 8.009], [2.937, 5.853, 12.219], [2.333, 6.841, 13.482], [7.41, 6.946, 13.838], [7.683, 8.725, 12.019], [8.18, 1.117, 6.103], [0.695, 7.567, 5.731], [9.844, 1.242, 8.113], [0.072, 10.287, 5.91], [0.232, 5.026, 5.261], [1.654, 9.72, 10.559], [2.716, 5.594, 5.675], [6.854, 4.629, 5.956], [5.634, 1.477, 6.323], [7.288, 1.22, 8.514], [7.574, 0.739, 12.334], [9.772, 1.103, 6.461], [8.561, 10.045, 11.735], [5.046, 8.304, 6.903], [3.22, 8.6, 8.632], [7.39, 6.284, 11.12], [7.407, 6.009, 9.532], [6.85, 6.189, 6.466], [1.687, 8.584, 9.313], [0.929, 5.877, 7.689], [10.278, 2.436, 5.663], [1.192, 9.614, 12.166], [7.044, 1.832, 7.018], [4.008, 10.029, 18.236], [3.045, 3.069, 21.846], [5.217, 1.333, 18.276], [1.796, 6.561, 23.432], [5.899, 4.816, 23.856], [9.565, 8.316, 20.127], [2.631, 10.139, 19.642], [0.65, 4.812, 23.858], [1.797, 3.064, 23.432], [4.484, 10.047, 14.505], [8.294, 3.063, 21.846], [6.486, 10.356, 18.852], [4.12, 1.31, 20.191], [9.708, 8.312, 22.328], [7.046, 3.064, 23.432], [9.655, 5.097, 15.884], [2.943, 3.144, 19.783], [0.652, 8.312, 23.852], [4.459, 8.316, 22.328], [5.574, 10.065, 22.042], [6.989, 4.859, 20.227], [5.711, 4.664, 18.733], [5.629, 1.511, 16.316], [0.652, 1.314, 23.855], [8.293, 6.567, 21.845], [1.747, 1.605, 19.312], [7.606, 4.325, 17.725], [5.584, 8.474, 18.654], [3.093, 4.817, 23.804], [8.125, 6.521, 19.771], [0.322, 6.56, 22.042], [4.195, 3.206, 18.215], [4.222, 8.149, 20.128], [1.728, 8.265, 19.75], [8.227, 9.95, 19.764], [6.607, 6.578, 18.32], [0.324, 3.064, 22.042], [3.043, 10.063, 21.844], [3.317, 7.057, 14.713], [9.709, 4.812, 22.329], [4.224, 4.85, 20.254], [6.544, 2.574, 19.138], [0.712, 1.445, 17.485], [4.116, 6.158, 18.049], [8.344, 1.317, 23.804], [1.795, 10.062, 23.429], [0.192, 8.219, 18.222], [9.11, 1.3, 20.088], [7.019, 8.273, 20.093], [9.709, 1.314, 22.328], [5.901, 1.314, 23.857], [7.045, 6.565, 23.431], [8.425, 3.226, 19.584], [3.094, 8.314, 23.802], [2.825, 6.533, 19.583], [3.093, 1.316, 23.797], [9.517, 4.876, 20.171], [8.34, 4.815, 23.8], [4.459, 4.815, 22.329], [1.543, 6.713, 17.754], [8.344, 8.314, 23.804], [8.293, 10.066, 21.847], [0.312, 4.979, 17.712], [5.573, 3.064, 22.043], [3.044, 6.564, 21.845], [5.902, 8.317, 23.855], [10.243, 8.604, 16.181], [0.32, 10.063, 22.042], [1.739, 4.712, 19.333], [4.461, 1.314, 22.326], [7.047, 10.064, 23.433], [5.572, 6.566, 22.041], [0.27, 4.214, 14.455], [5.858, 2.041, 13.565], [4.172, 3.922, 15.291], [7.774, 5.894, 16.252], [2.186, 1.566, 16.189], [9.58, 0.778, 16.475], [0.633, 6.01, 11.532], [1.575, 4.445, 16.223], [1.014, 10.088, 18.225], [9.387, 2.665, 14.47], [10.111, 3.089, 18.132], [5.729, 8.442, 14.686], [7.715, 1.826, 14.99], [2.846, 1.401, 11.473], [9.602, 6.896, 12.195], [9.392, 6.524, 18.093], [1.047, 5.923, 13.776], [5.889, 8.443, 16.647], [5.193, 4.878, 13.05], [3.284, 5.635, 16.253], [8.739, 9.324, 17.911], [3.854, 1.56, 14.837]]}, "structure_after_r2SCAN": {"cell_angstrom": [10.5, 10.5, 29.0], "elements": "Si O Si O Si O Si Si O O O Si O Si O O O Si O O O O Si O Si O O O O Si O O O O O O Si Si Si Si Si O O O O O Si O O O O O O O O O Si O O O Si Si O O O Si O Si O O Si Si O O Hf Hf O O Hf O Hf O O O O Hf Hf O Hf O Hf O O Hf O O O O O Hf O Hf O O O O Hf O O O O Hf O O Hf O O Hf Hf O O Hf O Hf Hf O Hf O O O Hf O O O Hf O O O O O O Hf Hf O Sc O O Ce O O Sc O O O O Ce Ce Sc O O O O O Sc O Ce", "tags": "0101000011111101111111011001100100101110100001111000001000010100110100101212211221211221122211122111212111112212111122111222121212212212221212221111111111111111111111", "positions_angstrom": [[3.743, 9.258, 7.239], [6.258, 2.558, 10.767], [0.996, 9.025, 6.398], [7.017, 3.859, 14.647], [5.669, 6.847, 7.405], [3.729, 0.395, 7.453], [1.188, 6.043, 6.078], [9.689, 3.949, 5.847], [7.906, 9.663, 14.875], [2.033, 0.334, 12.765], [4.303, 4.326, 10.398], [8.748, 1.178, 9.283], [1.244, 7.194, 9.992], [3.881, 4.446, 11.96], [6.398, 7.084, 8.83], [1.755, 8.147, 12.701], [4.738, 0.573, 11.392], [8.145, 7.054, 12.254], [0.222, 4.513, 9.858], [9.16, 2.384, 10.317], [0.211, 3.829, 12.15], [5.552, 5.761, 15.333], [3.985, 4.706, 6.2], [8.777, 10.27, 10.077], [5.523, 4.421, 14.382], [5.349, 4.508, 5.274], [6.988, 3.467, 7.108], [6.687, 4.553, 9.267], [1.315, 2.144, 10.327], [10.188, 5.199, 8.513], [9.614, 4.097, 7.474], [10.089, 9.847, 12.298], [8.946, 6.193, 8.797], [3.477, 3.138, 6.438], [3.221, 3.016, 12.388], [4.702, 2.614, 8.52], [6.047, 1.371, 11.852], [9.133, 9.466, 15.916], [5.512, 3.505, 9.676], [4.295, 1.884, 7.135], [0.093, 3.067, 10.729], [2.595, 9.152, 6.09], [4.532, 5.652, 7.45], [8.241, 4.316, 5.142], [0.747, 9.041, 8.009], [2.934, 5.826, 12.083], [2.335, 6.783, 13.384], [7.532, 6.767, 13.728], [7.738, 8.622, 11.955], [8.18, 1.117, 6.103], [0.695, 7.567, 5.731], [9.844, 1.242, 8.113], [0.072, 10.287, 5.91], [0.232, 5.026, 5.261], [1.66, 9.692, 10.526], [2.716, 5.594, 5.675], [6.854, 4.629, 5.956], [5.634, 1.477, 6.323], [7.288, 1.22, 8.514], [7.546, 0.644, 12.177], [9.772, 1.103, 6.461], [8.586, 9.96, 11.654], [5.046, 8.304, 6.903], [3.22, 8.6, 8.632], [7.412, 6.2, 11.082], [7.416, 5.993, 9.49], [6.85, 6.189, 6.466], [1.69, 8.552, 9.288], [0.929, 5.877, 7.689], [10.278, 2.436, 5.663], [1.21, 9.588, 12.132], [7.044, 1.832, 7.018], [4.073, 9.76, 17.832], [3.129, 2.805, 21.427], [5.285, 1.059, 17.914], [1.88, 6.297, 23.013], [5.984, 4.552, 23.437], [9.642, 8.066, 19.712], [2.696, 9.872, 19.236], [0.734, 4.548, 23.44], [1.881, 2.799, 23.013], [4.541, 9.838, 14.145], [8.378, 2.799, 21.428], [6.567, 10.097, 18.456], [4.193, 1.047, 19.779], [9.792, 8.047, 21.909], [7.13, 2.8, 23.014], [9.717, 4.846, 15.617], [3.019, 2.887, 19.376], [0.736, 8.048, 23.434], [4.543, 8.051, 21.909], [5.658, 9.801, 21.624], [7.072, 4.58, 19.835], [5.789, 4.396, 18.337], [5.681, 1.26, 15.96], [0.736, 1.05, 23.436], [8.378, 6.302, 21.427], [1.817, 1.348, 18.92], [7.685, 4.074, 17.348], [5.657, 8.212, 18.279], [3.177, 4.553, 23.386], [8.182, 6.267, 19.377], [0.406, 6.296, 21.624], [4.269, 2.943, 17.813], [4.281, 7.9, 19.733], [1.789, 8.004, 19.333], [8.307, 9.684, 19.353], [6.654, 6.315, 17.956], [0.408, 2.8, 21.623], [3.127, 9.799, 21.426], [3.386, 6.949, 14.562], [9.793, 4.548, 21.91], [4.311, 4.575, 19.85], [6.627, 2.302, 18.722], [0.758, 1.193, 17.121], [4.165, 5.914, 17.702], [8.428, 1.053, 23.385], [1.879, 9.798, 23.011], [0.266, 7.97, 17.796], [9.192, 1.022, 19.675], [7.088, 8.021, 19.705], [9.793, 1.05, 21.91], [5.985, 1.05, 23.439], [7.129, 6.3, 23.012], [8.484, 2.949, 19.195], [3.178, 8.05, 23.384], [2.884, 6.28, 19.223], [3.177, 1.051, 23.379], [9.613, 4.626, 19.708], [8.424, 4.551, 23.382], [4.543, 4.551, 21.91], [1.595, 6.424, 17.354], [8.428, 8.05, 23.386], [8.377, 9.801, 21.428], [0.308, 4.711, 17.464], [5.657, 2.8, 21.625], [3.128, 6.3, 21.427], [5.986, 8.052, 23.436], [10.312, 8.372, 15.749], [0.404, 9.799, 21.624], [1.808, 4.459, 18.998], [4.545, 1.05, 21.908], [7.131, 9.8, 23.014], [5.657, 6.302, 21.622], [0.366, 3.973, 14.27], [5.821, 1.934, 13.362], [4.192, 3.702, 14.999], [7.841, 5.709, 15.904], [2.223, 1.31, 15.831], [9.626, 0.524, 16.123], [0.716, 5.902, 11.445], [1.609, 4.094, 15.995], [1.088, 9.832, 17.821], [9.479, 2.436, 14.23], [10.132, 2.8, 17.768], [5.699, 8.205, 14.354], [7.758, 1.632, 14.733], [2.839, 1.306, 11.222], [9.694, 6.829, 12.073], [9.443, 6.307, 17.717], [1.106, 5.81, 13.698], [6.026, 8.215, 16.291], [5.2, 4.805, 12.836], [3.242, 5.395, 15.993], [8.799, 9.032, 17.494], [3.882, 1.367, 14.513]]}, "run_times": ["melt and quench of 2 cells with the learned potential PET-MAD, 64 runs (166 atoms): 2,159 to 4,455 s each on 4 vCPUs (AMD EPYC, Intel Xeon).", "r²SCAN relaxation, 127 runs (166 atoms): 387 to 5,953 s each on 16 vCPUs (AMD EPYC, Intel Xeon).", "HSE06 single point, 4 runs (166 atoms): 468 to 1,099 s each on 16 vCPUs (AMD EPYC, Intel Xeon)."]}